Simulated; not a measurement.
{"formula": "Ca2CuZn2Sb3", "space_group": "P6_3/mmc", "property": "relaxed structure and formation energy", "method": {"name": "r²SCAN+rVV10", "program": "dft"}, "notes": ["A learned potential took the relaxation's first steps, and DFT finished it. No distortion of lower symmetry was looked for, except any that an order of spins or orbitals brings, so the crystal may be unstable against one.", "The values with spin–orbit coupling rest on a further run, with no atom moved. All the others leave it out.", "The hull is built from a list of measured and predicted phases of these elements, in the same method. Most of those were relaxed by a learned potential and then loosely by DFT, which in a few left the potential's cell as it was.", "In our tests the cohesive energies of 22 transition metals missed by 0.4 eV per atom on average, and a compound carries its elements' errors in proportion.", "A label such as Sb1 counts that element's sites, in the structure's order.", "Our list of phases has no other structure of this formula, so none was compared."], "caution": "Some of these results are doubtful; see the notes after them.", "values": {"formation_energy_eV_per_atom": -0.643, "energy_above_hull_meV_per_atom": 0, "cohesive_energy_eV_per_atom": 3.18, "band_gap_eV": 0.0, "states_at_fermi_level_per_eV_per_atom": 0.01, "unenhanced_sommerfeld_coefficient_mJ_per_K2_per_mol_of_atoms": 0.02, "density_g_per_cm3": 5.47, "volume_Å3_per_atom": 24.28, "magnetic_order": "none", "formation_energy_with_spin_orbit_eV_per_atom": -0.642, "band_gap_with_spin_orbit_eV": 0.0, "states_at_fermi_level_with_spin_orbit_per_eV_per_atom": 0.01, "dimensions_of_bonding": 3, "is_polar": false, "nearest_neighbours_Å": {"Cu–Sb": 2.55, "Zn–Sb": 2.68, "Ca–Sb": 3.19}, "neighbours": {"Ca": "6 Sb (3 at 3.19 and 3 at 3.27 Å), 3 Cu at 3.27 Å and 3 Zn at 3.73 Å", "Cu": "3 Sb at 2.55 Å and 6 Ca at 3.27 Å", "Zn": "4 Sb (3 at 2.68 and 1 at 2.77 Å), 3 Zn at 3.22 Å and 3 Ca at 3.73 Å", "Sb1": "3 Cu at 2.55 Å and 6 Ca at 3.27 Å", "Sb2": "4 Zn (3 at 2.68 and 1 at 2.77 Å) and 3 Ca at 3.19 Å"}, "lowest_mixture_of_other_formulas": [{"formula": "CaZn2Sb2", "space_group": "P-3m1", "share_of_atoms": 0.625, "formation_energy_eV_per_atom": -0.552, "structure_is_from": "the Materials Project"}, {"formula": "CaCuSb", "space_group": "P6_3/mmc", "share_of_atoms": 0.375, "formation_energy_eV_per_atom": -0.785, "structure_is_from": "the Materials Project"}], "energy_above_that_mixture_meV_per_atom": -3}, "structure": {"cell": {"a": 4.424, "c": 22.916}, "sites": [["Ca", "4e", 0, 0, 0.1612], ["Cu", "2c", "1/3", "2/3", 0.25], ["Zn", "4f", "1/3", "2/3", 0.5428], ["Sb", "2d", "1/3", "2/3", 0.75], ["Sb", "4f", "1/3", "2/3", 0.078]], "relaxed_in": "r²SCAN+rVV10", "before_relaxation": {"source": "a calculated one, made by putting other elements into a structure from the Materials Project or the Crystallography Open Database and relaxing it with the learned potential PET-OMat", "space_group": "P6_3/mmc", "cell": {"a": 4.498, "c": 22.941}, "sites": [["Ca", "4e", 0, 0, 0.1612], ["Cu", "2c", "1/3", "2/3", 0.25], ["Zn", "4f", "1/3", "2/3", 0.5444], ["Sb", "2d", "1/3", "2/3", 0.75], ["Sb", "4f", "1/3", "2/3", 0.0785]]}}, "notes_on_the_results": {"notes": ["The states at the Fermi level are averaged over about 0.1 eV. The mesh of k-points doesn't resolve so few, so they and the Sommerfeld coefficient are only rough.", "The formation energy is relative to fcc Ca, fcc Cu, hcp Zn and rhombohedral Sb.", "No lower state came from starting with parallel spins.", "It has no gap, as the valence and conduction bands overlap, by at least 0.03 eV.", "With spin–orbit coupling it has no gap, as the valence and conduction bands overlap by at least 0.04 eV. Without it there is none, as they overlap by at least 0.03 eV. The two overlaps come from different k-points, so a change in them needn't all be the coupling's.", "Its bands, in r²SCAN+rVV10, touch or overlap only slightly, and that functional can close a real gap."], "on_the_method": {"known_error": "On compounds with a large volume per atom in our tests, it missed measured formation enthalpies by 0.06 eV per atom and volumes by 1.7% on average. Its competing phases and elements may have used any of our builds. Put on one zero, their energies agreed within 0.13 meV per atom in nine of ten, but about one magnetic run in fifty ended in another state."}}, "run_times": {"relaxation_and_ground_state": ["The learned potential PET-MAD, first guess at the structure, which DFT may not use (16 atoms): 21 s on 4 vCPUs (AMD EPYC).", "r²SCAN+rVV10 single point, 2 runs (16 atoms): 24 s (25 k-points, spin-polarised) and 37 s (128 k-points, light settings) on 4 vCPUs (Intel Xeon).", "r²SCAN+rVV10 single point, 3 runs (16 atoms): from 17 s (128 k-points, spin-polarised, light settings) to 21 s (363 k-points) on 16 vCPUs (Intel Xeon), summing to 57 s.", "r²SCAN+rVV10 relaxation (16 atoms, 162 k-points, 5 steps): 21 s on 16 vCPUs (Intel Xeon).", "r²SCAN+rVV10 single point with band energies, 4 runs (16 atoms, 162 k-points): from 17 s (bands at 12 k-points) to 2.1 min (bands at 193 k-points) on 16 vCPUs (Intel Xeon), summing to 3.1 min.", "r²SCAN+rVV10 single point with density of states (16 atoms, 98 k-points, 784-point k-mesh for the density of states): 20 s on 16 vCPUs (Intel Xeon).", "r²SCAN+rVV10+SOC single point with density of states (16 atoms, 98 k-points, 784-point k-mesh for the density of states): 6.8 min on 16 vCPUs (Intel Xeon).", "r²SCAN+rVV10+SOC single point with band energies (16 atoms, 98 k-points, bands at 10 k-points): 33 s on 16 vCPUs (Intel Xeon).", "Together these used 3.3 vCPU-hours."]}}